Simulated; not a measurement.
{"formula": "Nd4N2Se3", "space_group": "C2/c", "property": "orbital make-up of the electronic states", "method": {"name": "r²SCAN, with Löwdin's projections of the states", "program": "our DFT code", "known_error": "In our tests on 61 crystals, our DFT code and VASP agreed within 0.05 eV on a centre and 1 point on a share nine times in ten, but another choice of orbitals often changes a share by 10 to 60% of itself, and typically moves a centre by 0.1 eV, or by 0.3 for an early metal's d and 0.7 for a metal's p."}, "notes": ["Our DFT code projects the states on free atoms' orbitals, made orthogonal by Löwdin's method, and our own script averages over energy, so counts and shares are approximate.", "A shell's centre is the mean energy of the middle 80% of its filled states, over all its element's atoms, and its marks are the means around their 10% and 90% points. Its count includes its share of the bonds, so a formally empty shell has one too.", "What a shell has below the lowest energy that is counted, as in the 2s bands of N, O and F, is left out, so its count can be short.", "Energies are from the valence-band top, and states are counted down to −12 eV. A shell may have gaps between its marks, so its centre is a mean and needn't be a level. Weight in a distant band can pull a mark far out, and the centre too.", "The shares of the highest filled and the lowest empty state are means over any states that are degenerate with them. Those within 0.3 eV can differ, since a flatter band nearby can outweigh that state.", "The rest of the states lies in shells that aren't named, such as most elements' outer s, or in no orbital, as between the atoms. Most metals' empty p shells aren't projected on, so their neighbours' counts and shares take in part of that weight.", "The d shell of Nd is wide enough to take in part of the neighbours' states, so its weight in the filled states can be too high.", "These states are calculated without spin–orbit coupling, which would split Se 4p.", "The remaining notes are on the crystal's structure and ground state.", "Nd is calculated as trivalent, with its 4f electrons held in the core, so their moment and levels are left out. Its PAW file is pslibrary's, regenerated with an added f projector that was set by agreement with VASP.", "The gap in r²SCAN is typically 20 to 30% too narrow, by our tests."], "values": {"filled_shells": {"Nd 5d": {"electrons_per_atom": 1.7, "centre_eV": -2.21, "lower_mark_eV": -8.3, "upper_mark_eV": -0.8}, "N 2p": {"electrons_per_atom": 4.0, "centre_eV": -1.28, "lower_mark_eV": -2.5, "upper_mark_eV": -0.4}, "Se 4p": {"electrons_per_atom": 4.7, "centre_eV": -1.93, "lower_mark_eV": -3.1, "upper_mark_eV": -0.5}}, "shares_within_0.3_eV_of_the_valence_band_top_percent": {"Se 4p": 45, "N 2p": 42, "Nd 5d": 9, "the rest": 4}, "shares_within_0.3_eV_of_the_conduction_band_bottom_percent": {"Nd 5d": 84, "N 2p": 4, "Se 4p": 4, "the rest": 7}, "shares_of_the_highest_filled_state_percent": {"Se 4p": 50, "N 2p": 38, "Nd 5d": 9, "the rest": 3}, "shares_of_the_lowest_empty_state_percent": {"Nd 5d": 86, "Se 4p": 4, "N 2p": 3, "the rest": 6}}, "structure": {"cell": {"a": 13.135, "b": 10.214, "c": 6.48, "beta": 90.13}, "sites": [["Nd", "8f", 0.1264, 0.1838, 0.4707], ["Nd", "8f", 0.165, 0.4206, 0.9279], ["N", "8f", 0.2057, 0.3763, 0.5849], ["Se", "4e", 0, 0.4038, 0.25], ["Se", "8f", 0.1154, 0.1314, 0.9644]], "relaxed_in": "r²SCAN", "starting_structure": "a measured one from the Crystallography Open Database"}, "ground_state": {"method": "r²SCAN", "program": "our DFT code", "energy_above_hull_meV_per_atom": 0, "magnetic_order_without_4f_moments": "none"}, "run_times": {"this_property": ["Our DFT code, r²SCAN single point with density of states (18 atoms, 36 k-points, 441-point k-mesh for the density of states): 78 s on 16 vCPUs (AMD EPYC)."]}}